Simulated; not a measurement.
{"material": "amorphous SiO₂/largely crystalline HfO₂ with an oxide layer of 75% Sr and 25% Ca", "family": "dipole layers between amorphous silica and largely crystalline hafnia", "design": {"dopant": "Sr", "codopant": "Ca", "share": 25}, "added_cations_1e14_per_cm2": {"Ca": 1.81, "Sr": 5.44}, "method": "Learned potentials made this structure. NEP89 quenched the two films, and PET-MAD relaxed them, and then, with every mass set to 25 u, melted the middle of the stack at 5000 K, held it at 3200 K for 4.5 ps, cooled it to 1400 K in 9 ps and then to 100 K, and relaxed it. r²SCAN at 500 eV (PAW, Γ point, dipole correction) then relaxed it for up to 12 steps, towards 0.12 eV/Å. Atoms tagged 0 stayed where the potentials put them, and those tagged 2 moved as one body. The undoped stacks' and crystalline oxides' values were calculated beforehand in the DFT code, with the same PAW files. A threshold shift is the vacuum step of a blank, which is the same stack with a layer of HfO₂, less this stack's.", "check_against_measurements": "This method missed its check: for six elements, differences between mean shifts were 0.32 V off, where 0.25 was allowed and predicting no change gives 0.44. That supports a large change's direction, and not its size. The other quantities are unchecked. No measured shift was compared for Ca. Measured with Sr alone, in other stacks: the most negative of five caps of unknown dose (Kirsch et al., Applied Physics Letters, 2008), whose shifts were 0.25 to 0.6 V in size (Sivasubramani et al., VLSI Symposium 2007).", "limits": "There is no silicon channel, gate metal or fixed charge, and the layer was put at the interface by hand. The potentials have no explicit long-range electrostatics. PET-MAD's energies favour large dipoles more than r²SCAN's do, so it probably exaggerates differences between layers. The slab's free faces can set its gap. The melt's height is fixed by an assumed volume for each oxide, which the added thickness mostly repeats.", "note": "This is one small glass. Its step scatters from glass to glass by 0.6 to 1.2 V, depending on the layer, so only the mean of many is a prediction. A state's shares are as the DFT code divides it among the atoms, and another division would give other shares.", "zero_of_the_shifts": "The blank only adds HfO₂ to HfO₂, which should shift nothing, yet its vacuum step lies 0.26 ± 0.05 V from that of the stack with no layer, for an unknown cause. So the zero of these shifts is unsure by about that much, and those from the blank were mostly more negative than the measured ones.", "threshold_shift_of_all_cells_V": {"mean": -1.085, "standard_error": 0.088, "cells": 127, "mean_from_the_stack_with_no_layer": -0.816}, "r2SCAN": {"vacuum_step_hafnia_less_silica_eV": -1.258, "slab_gap_eV": 3.944, "highest_filled_state_shares": {"O": 0.93, "Si": 0.0, "Hf": 0.05, "Sr": 0.02, "Ca": 0.0}, "lowest_empty_state_shares": {"O": 0.39, "Si": 0.0, "Hf": 0.61, "Sr": 0.0, "Ca": 0.0}, "threshold_shift_V": -0.17, "largest_force_left_eV_per_angstrom": 0.056, "dopants": {"Ca": {"effective_coordination_number": 4.06, "oxygen_bond_angstrom": 2.326, "share_of_its_oxygens_on_Si": 0.67, "share_of_its_oxygens_on_Hf": 0.5}, "Sr": {"effective_coordination_number": 5.41, "oxygen_bond_angstrom": 2.528, "share_of_its_oxygens_on_Si": 0.62, "share_of_its_oxygens_on_Hf": 0.46}}, "Si_O_Si_bridges": 42, "oxygens_on_one_Si": 12, "O_O_bonds": 0}, "structure_from_the_learned_potentials": {"cell_angstrom": [10.5, 10.5, 29.0], "elements": "O Si Si Si O O O Si O O O Si Si O Si O Si Si Si O Si O O Si O O O Si Si O O O O O Si O O Si O O Si O O O O Si O O Si O O O O Si O Si O O O Si Si O O Si O O O O O O O O O O O O O O O Hf O O O Hf O O O Hf O O Hf O Hf O O O O Hf O O O Hf O O Hf O O Hf Hf Hf O O O Hf O Hf O O O O O Hf Hf Hf Hf O O O Hf Hf O O Hf O O O Hf Hf Hf O Hf O O O O Sr O Ca Sr O O Sr Sr O Sr O Ca O O Sr", "tags": "0011110000011011100100011010011000111010011111001101010011111000110111101221211111121212122121112112222112212112212122121212211112221222112122211111111111111111", "positions_angstrom": [[3.377, 3.662, 6.012], [4.443, 4.417, 6.996], [6.991, 6.39, 9.22], [4.099, 10.463, 12.029], [4.678, 6.581, 12.328], [0.105, 8.927, 12.445], [4.053, 10.207, 8.46], [3.452, 9.07, 7.457], [10.32, 10.194, 5.825], [0.429, 7.787, 7.108], [9.6, 4.135, 7.323], [3.41, 7.556, 12.839], [5.092, 0.359, 9.493], [0.727, 4.237, 5.368], [5.272, 2.676, 13.448], [4.706, 1.894, 9.882], [8.703, 6.268, 11.468], [1.226, 7.245, 8.457], [0.24, 4.218, 8.442], [4.03, 3.067, 14.43], [5.361, 7.169, 6.94], [0.87, 9.965, 8.28], [9.397, 2.346, 5.334], [6.723, 6.642, 16.156], [0.413, 1.076, 10.423], [4.699, 8.564, 6.553], [8.136, 2.183, 10.199], [9.644, 3.925, 5.736], [10.428, 0.563, 8.955], [7.936, 6.606, 12.828], [9.064, 10.31, 9.382], [4.219, 6.012, 6.873], [7.773, 5.666, 7.967], [6.551, 6.678, 5.948], [1.688, 1.523, 11.347], [3.86, 4.377, 10.997], [10.254, 3.693, 9.867], [0.819, 9.331, 6.78], [4.753, 1.267, 12.737], [2.749, 7.837, 8.295], [1.814, 3.294, 6.214], [8.072, 7.118, 10.194], [2.684, 0.221, 11.353], [2.968, 7.191, 14.317], [5.72, 4.098, 12.609], [0.665, 7.809, 11.456], [6.019, 4.172, 6.603], [0.948, 5.666, 8.553], [7.867, 0.554, 10.173], [6.634, 0.344, 9.106], [9.992, 1.498, 7.702], [5.617, 5.404, 16.11], [1.41, 1.772, 5.804], [3.738, 3.203, 9.875], [2.364, 9.515, 6.329], [7.235, 5.285, 6.458], [2.264, 7.492, 11.746], [2.316, 2.638, 10.347], [0.652, 7.915, 9.828], [9.08, 3.282, 10.935], [5.124, 5.195, 11.53], [4.112, 3.984, 8.52], [5.928, 7.349, 8.468], [10.37, 1.303, 6.12], [6.047, 5.535, 10.259], [9.403, 2.854, 12.436], [1.483, 3.366, 7.812], [7.728, 10.481, 11.664], [5.063, 9.932, 10.855], [8.324, 4.715, 11.148], [10.298, 6.412, 11.668], [8.346, 4.826, 5.341], [0.099, 1.393, 17.946], [3.5, 5.264, 21.848], [10.498, 0.013, 21.845], [8.798, 1.422, 19.967], [6.998, 7.791, 21.658], [5.218, 6.571, 19.973], [1.736, 9.124, 19.604], [3.432, 7.925, 19.49], [5.172, 9.068, 19.874], [1.74, 1.394, 19.997], [10.088, 9.27, 18.19], [10.499, 3.79, 23.234], [8.259, 6.031, 16.181], [8.748, 2.496, 23.605], [8.82, 4.021, 19.815], [1.749, 1.126, 22.128], [5.405, 0.205, 16.454], [5.248, 7.748, 23.613], [3.5, 3.788, 23.231], [6.509, 7.031, 17.787], [5.251, 1.125, 22.128], [0.203, 6.613, 17.835], [1.759, 6.614, 20.014], [6.636, 2.452, 14.246], [3.498, 2.537, 21.644], [8.798, 0.334, 17.73], [5.294, 1.396, 19.988], [1.753, 4.936, 23.665], [3.499, 0.01, 21.842], [8.749, 6.382, 22.145], [1.748, 2.496, 23.598], [5.25, 3.892, 19.78], [1.738, 5.086, 17.807], [8.749, 10.193, 23.662], [10.5, 5.266, 21.852], [6.82, 7.986, 19.573], [10.498, 9.045, 23.24], [1.837, 0.132, 18.163], [3.399, 6.541, 17.912], [5.249, 2.495, 23.6], [10.492, 2.541, 21.647], [8.862, 5.344, 18.161], [5.25, 4.935, 23.663], [0.166, 7.832, 19.494], [10.49, 7.792, 21.659], [8.746, 7.75, 23.62], [7.04, 4.363, 18.067], [6.998, 2.539, 21.645], [7.119, 1.635, 17.984], [8.748, 1.129, 22.13], [7.113, 2.858, 19.588], [5.251, 6.377, 22.141], [7.0, 3.788, 23.233], [7.301, 9.598, 18.547], [3.611, 9.333, 18.014], [3.5, 1.376, 18.055], [5.336, 0.064, 18.387], [3.499, 9.044, 23.237], [7.001, 5.264, 21.85], [1.75, 10.191, 23.659], [10.487, 2.713, 19.5], [5.248, 10.191, 23.66], [1.746, 7.749, 23.612], [8.751, 4.937, 23.666], [5.164, 5.32, 18.307], [3.515, 2.747, 19.52], [6.999, 9.043, 23.239], [1.772, 3.869, 19.449], [1.749, 6.378, 22.142], [7.0, 0.011, 21.845], [3.497, 7.789, 21.656], [8.714, 6.867, 19.745], [1.773, 4.437, 15.962], [8.113, 4.366, 13.864], [10.311, 4.073, 17.824], [3.629, 5.216, 15.075], [6.724, 8.6, 12.833], [6.315, 7.798, 15.151], [1.372, 1.798, 12.89], [10.475, 8.553, 15.813], [9.589, 0.55, 13.123], [3.736, 3.998, 17.757], [4.0, 9.035, 15.686], [4.075, 9.126, 13.022], [1.936, 2.242, 15.055], [9.022, 10.444, 15.84], [1.736, 10.332, 16.173], [5.611, 2.584, 16.387]]}, "structure_after_r2SCAN": {"cell_angstrom": [10.5, 10.5, 29.0], "elements": "O Si Si Si O O O Si O O O Si Si O Si O Si Si Si O Si O O Si O O O Si Si O O O O O Si O O Si O O Si O O O O Si O O Si O O O O Si O Si O O O Si Si O O Si O O O O O O O O O O O O O O O Hf O O O Hf O O O Hf O O Hf O Hf O O O O Hf O O O Hf O O Hf O O Hf Hf Hf O O O Hf O Hf O O O O O Hf Hf Hf Hf O O O Hf Hf O O Hf O O O Hf Hf Hf O Hf O O O O Sr O Ca Sr O O Sr Sr O Sr O Ca O O Sr", "tags": "0011110000011011100100011010011000111010011111001101010011111000110111101221211111121212122121112112222112212112212122121212211112221222112122211111111111111111", "positions_angstrom": [[3.377, 3.662, 6.012], [4.443, 4.417, 6.996], [6.98, 6.374, 9.209], [4.138, 10.303, 11.926], [4.687, 6.355, 12.405], [0.227, 8.75, 12.544], [4.053, 10.207, 8.46], [3.452, 9.07, 7.457], [10.32, 10.194, 5.825], [0.429, 7.787, 7.108], [9.6, 4.135, 7.323], [3.434, 7.407, 12.794], [5.147, 0.329, 9.438], [0.727, 4.237, 5.368], [5.462, 2.472, 13.274], [4.793, 1.864, 9.849], [8.731, 6.15, 11.387], [1.226, 7.245, 8.457], [0.24, 4.218, 8.442], [4.311, 2.896, 14.332], [5.361, 7.169, 6.94], [0.87, 9.965, 8.28], [9.397, 2.346, 5.334], [7.174, 6.544, 15.836], [0.413, 1.004, 10.445], [4.699, 8.564, 6.553], [8.178, 2.119, 10.122], [9.644, 3.925, 5.736], [10.428, 0.563, 8.955], [7.975, 6.424, 12.755], [9.086, 10.25, 9.322], [4.219, 6.012, 6.873], [7.773, 5.666, 7.967], [6.551, 6.678, 5.948], [1.741, 1.409, 11.314], [3.859, 4.268, 10.992], [10.331, 3.616, 9.848], [0.819, 9.331, 6.78], [4.819, 1.088, 12.626], [2.749, 7.837, 8.295], [1.814, 3.294, 6.214], [8.05, 7.103, 10.201], [2.703, 0.073, 11.301], [2.998, 7.119, 14.293], [5.844, 3.913, 12.447], [0.714, 7.692, 11.445], [6.019, 4.172, 6.603], [0.948, 5.666, 8.553], [7.891, 0.5, 10.094], [6.673, 0.303, 9.008], [9.992, 1.498, 7.702], [6.145, 5.236, 15.736], [1.41, 1.772, 5.804], [3.763, 3.127, 9.837], [2.364, 9.515, 6.329], [7.235, 5.285, 6.458], [2.307, 7.299, 11.685], [2.366, 2.483, 10.269], [0.668, 7.921, 9.834], [9.117, 3.214, 10.86], [5.157, 5.051, 11.487], [4.112, 3.984, 8.52], [5.928, 7.349, 8.468], [10.37, 1.303, 6.12], [6.019, 5.52, 10.224], [9.469, 2.83, 12.357], [1.483, 3.366, 7.812], [7.751, 10.421, 11.574], [5.115, 9.828, 10.742], [8.335, 4.64, 10.952], [10.323, 6.307, 11.569], [8.346, 4.826, 5.341], [0.652, 1.314, 17.558], [4.044, 5.08, 21.499], [11.043, -0.171, 21.496], [9.354, 1.253, 19.607], [7.543, 7.608, 21.308], [5.761, 6.387, 19.64], [2.291, 8.946, 19.337], [3.984, 7.763, 19.165], [5.74, 8.89, 19.554], [2.266, 1.22, 19.648], [10.726, 9.2, 17.881], [11.044, 3.606, 22.884], [8.726, 5.973, 15.858], [9.292, 2.312, 23.256], [9.338, 3.879, 19.483], [2.294, 0.943, 21.778], [5.944, -0.007, 16.166], [5.793, 7.565, 23.264], [4.044, 3.605, 22.881], [6.965, 6.896, 17.459], [5.796, 0.942, 21.778], [0.71, 6.5, 17.494], [2.293, 6.432, 19.64], [6.874, 2.202, 13.962], [4.042, 2.354, 21.295], [9.359, 0.192, 17.416], [5.827, 1.231, 19.645], [2.298, 4.753, 23.315], [4.044, -0.173, 21.493], [9.294, 6.198, 21.796], [2.293, 2.312, 23.249], [5.792, 3.714, 19.424], [2.255, 4.988, 17.552], [9.294, 10.009, 23.312], [11.045, 5.082, 21.503], [7.37, 7.808, 19.239], [11.043, 8.862, 22.891], [2.335, -0.048, 17.882], [3.948, 6.432, 17.55], [5.794, 2.311, 23.25], [11.036, 2.358, 21.297], [9.384, 5.221, 17.818], [5.794, 4.752, 23.314], [0.71, 7.692, 19.152], [11.035, 7.609, 21.31], [9.291, 7.566, 23.27], [7.573, 4.212, 17.711], [7.542, 2.356, 21.296], [7.658, 1.473, 17.645], [9.293, 0.945, 21.781], [7.65, 2.706, 19.239], [5.796, 6.194, 21.792], [7.545, 3.604, 22.884], [7.895, 9.418, 18.239], [4.135, 9.226, 17.766], [4.011, 1.256, 17.691], [5.919, -0.122, 18.089], [4.044, 8.861, 22.888], [7.546, 5.081, 21.5], [2.295, 10.008, 23.309], [11.011, 2.581, 19.159], [5.793, 10.007, 23.31], [2.291, 7.566, 23.262], [9.296, 4.754, 23.316], [5.697, 5.157, 17.974], [4.028, 2.585, 19.178], [7.544, 8.86, 22.89], [2.286, 3.708, 19.153], [2.294, 6.195, 21.792], [7.545, -0.173, 21.496], [4.042, 7.605, 21.307], [9.253, 6.715, 19.397], [2.238, 4.337, 15.731], [8.21, 4.258, 13.819], [10.828, 3.956, 17.518], [4.048, 5.118, 14.817], [6.825, 8.451, 12.567], [6.652, 7.715, 14.904], [1.47, 1.701, 12.854], [11.08, 8.415, 15.31], [9.614, 0.51, 13.076], [4.223, 3.888, 17.466], [4.439, 8.882, 15.476], [4.157, 8.939, 12.871], [2.224, 2.08, 14.999], [9.544, 10.347, 15.526], [2.278, 10.191, 15.885], [5.964, 2.36, 16.15]]}, "run_times": ["melt and quench of 2 cells with the learned potential PET-MAD, 64 runs (160 atoms): 2,532 to 5,174 s each on 4 vCPUs (AMD EPYC, Intel Xeon).", "r²SCAN relaxation, 127 runs (160 atoms): 103 to 1,049 s each on 16 vCPUs (AMD EPYC, Intel Xeon).", "HSE06 single point, 4 runs (160 atoms): 415 to 643 s each on 16 vCPUs (AMD EPYC)."]}